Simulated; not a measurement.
{"material": "amorphous Be₀.₉Lu₀.₁O₀.₆₄N₀.₂₇ on GaN", "family": "amorphous insulators on GaN and silicon carbide", "design": {"channel": "GaN", "host": "Be", "guest": "Lu", "share": 0.1, "nitrogen": 0.3}, "what": "one periodic stack of amorphous Be₀.₉Lu₀.₁O₀.₆₄N₀.₂₇ and GaN(0001), with two interfaces", "formula": "Be72Ga120Lu8H18N144O57", "method": "Quenched from the melt with the learned potential PET-MAD, and partly relaxed in r²SCAN with the channel's inner planes held. The barriers use this stack's line-up, HSE06 edges for the channel, and dielectric-dependent PBE0 edges for the vibrating glass. The channel is two mirrored halves, whose backs are capped with hydrogen and face each other across a gap.", "check_against_measurements": {"summary": "Barriers for holes were compared with 18 photoemission values from three groups, mostly of simple oxides on GaN. A change of insulator within one group's values was 0.63 eV off, against 1.03 eV for predicting no change, but among the metal oxides alone it was hardly better than predicting no change. Barriers for electrons failed the same check (1.6 eV off, no better than no change), and oxynitrides, the interface's own dipole and the other properties are unchecked.", "properties": {"barrier for holes": {"bar": "missed, with an error in a change of 0.63 eV, where 0.5 was allowed and predicting no change gives 1.03", "least_change_taken_as_resolved": "0.65 eV"}}, "failed": {"barrier for electrons": "an error in a change of 1.63 eV, against a bar of 0.50 and 1.60 for predicting no change"}}, "known_limit": "Against 12 measured cases on GaN and SiC, ten of this method's conduction edges were within about 0.8 eV, as often high as low. MgO's was about 3 eV too low, and that of an oxide of Al and Ti 1.5 eV too high. So a change in the barrier for electrons between insulators was no better than predicting none.", "caveats": ["By our own rule, a cell is partly crystallised if its cations' strongest Bragg peak is over half a perfect crystal's. Glassy ones have 0.15 to 0.4 of it, and some lie between.", "The hybrid's gaps of these glasses can miss those of real films by about 2 eV either way. Silica's is 9.9 eV against a measured 8.9 (Afanas'ev and Stesmans, 2000), and MgO's barriers on GaN are 2.3 eV for holes and 0.1 for electrons, against a measured 1.2 and 2.8 (Supardan and colleagues, 2019)."], "quench_ps": 14.7, "partly_crystallised": false, "strongest_bragg_peak_of_the_cations": 0.134, "barriers_ev": {"electrons": 2.533, "holes": 0.042}, "r2scan_gap_at_one_k_point_ev": 1.171, "largest_force_left_ev_angstrom": 0.145, "structure_from_learned_potential": {"lattice_angstrom": [[9.567, 5.524, 0.0], [-9.567, 5.524, 0.0], [0.0, 0.0, 44.923]], "sites_fractional": [["Ga", 0.0031, 0.4968, 0.6248], ["Ga", 0.1638, 0.8331, 0.6206], ["Ga", 0.0028, 0.0071, 0.6281], ["Ga", 0.1698, 0.3329, 0.6213], ["Ga", 0.3391, 0.6673, 0.6231], ["Ga", 0.3349, 0.1615, 0.6249], ["Ga", 0.4951, 0.4903, 0.6222], ["Ga", 0.6716, 0.8261, 0.6239], ["Ga", 0.5057, 0.9986, 0.6275], ["Ga", 0.6675, 0.3328, 0.6227], ["Ga", 0.8339, 0.6594, 0.6278], ["Ga", 0.834, 0.1692, 0.6196], ["N", 0.1694, 0.665, 0.611], ["N", 0.3382, 0.9969, 0.6103], ["N", 0.1698, 0.164, 0.6105], ["N", 0.3341, 0.5006, 0.6082], ["N", 0.5066, 0.8343, 0.6112], ["N", 0.4989, 0.3276, 0.609], ["N", 0.6679, 0.6581, 0.6102], ["N", 0.8338, 0.9973, 0.6112], ["N", 0.6639, 0.1659, 0.609], ["N", 0.8367, 0.4974, 0.6107], ["N", 0.9925, 0.834, 0.611], ["N", 0.0041, 0.3341, 0.6083], ["Ga", 0.167, 0.6658, 0.5666], ["Ga", 0.3353, 0.0006, 0.5669], ["Ga", 0.1668, 0.1651, 0.5668], ["Ga", 0.3337, 0.5004, 0.5656], ["Ga", 0.5013, 0.8346, 0.567], ["Ga", 0.4995, 0.3323, 0.566], ["Ga", 0.6676, 0.6654, 0.5668], ["Ga", 0.834, 0.9987, 0.5669], ["Ga", 0.665, 0.1663, 0.5661], ["Ga", 0.8338, 0.5003, 0.5669], ["Ga", 0.9972, 0.8335, 0.5674], ["Ga", 0.0009, 0.3344, 0.5655], ["N", 0.0, 0.5, 0.5525], ["N", 0.1667, 0.8333, 0.5525], ["N", 0.0, 0.0, 0.5525], ["N", 0.1667, 0.3333, 0.5525], ["N", 0.3333, 0.6667, 0.5525], ["N", 0.3333, 0.1667, 0.5525], ["N", 0.5, 0.5, 0.5525], ["N", 0.6667, 0.8333, 0.5525], ["N", 0.5, 0.0, 0.5525], ["N", 0.6667, 0.3333, 0.5525], ["N", 0.8333, 0.6667, 0.5525], ["N", 0.8333, 0.1667, 0.5525], ["Ga", 0.0, 0.5, 0.5089], ["Ga", 0.1667, 0.8333, 0.5089], ["Ga", 0.0, 0.0, 0.5089], ["Ga", 0.1667, 0.3333, 0.5089], ["Ga", 0.3333, 0.6667, 0.5089], ["Ga", 0.3333, 0.1667, 0.5089], ["Ga", 0.5, 0.5, 0.5089], ["Ga", 0.6667, 0.8333, 0.5089], ["Ga", 0.5, 0.0, 0.5089], ["Ga", 0.6667, 0.3333, 0.5089], ["Ga", 0.8333, 0.6667, 0.5089], ["Ga", 0.8333, 0.1667, 0.5089], ["N", 0.1667, 0.6667, 0.4947], ["N", 0.3333, 1.0, 0.4947], ["N", 0.1667, 0.1667, 0.4947], ["N", 0.3333, 0.5, 0.4947], ["N", 0.5, 0.8333, 0.4947], ["N", 0.5, 0.3333, 0.4947], ["N", 0.6667, 0.6667, 0.4947], ["N", 0.8333, 1.0, 0.4947], ["N", 0.6667, 0.1667, 0.4947], ["N", 0.8333, 0.5, 0.4947], ["N", 0.0, 0.8333, 0.4947], ["N", 1.0, 0.3333, 0.4947], ["Ga", 0.1667, 0.6667, 0.4511], ["Ga", 0.3333, 1.0, 0.4511], ["Ga", 0.1667, 0.1667, 0.4511], ["Ga", 0.3333, 0.5, 0.4511], ["Ga", 0.5, 0.8333, 0.4511], ["Ga", 0.5, 0.3333, 0.4511], ["Ga", 0.6667, 0.6667, 0.4511], ["Ga", 0.8333, 1.0, 0.4511], ["Ga", 0.6667, 0.1667, 0.4511], ["Ga", 0.8333, 0.5, 0.4511], ["Ga", 0.0, 0.8333, 0.4511], ["Ga", 1.0, 0.3333, 0.4511], ["N", 0.0, 0.5, 0.4369], ["N", 0.1667, 0.8333, 0.4369], ["N", 0.0, 0.0, 0.4369], ["N", 0.1667, 0.3333, 0.4369], ["N", 0.3333, 0.6667, 0.4369], ["N", 0.3333, 0.1667, 0.4369], ["N", 0.5, 0.5, 0.4369], ["N", 0.6667, 0.8333, 0.4369], ["N", 0.5, 0.0, 0.4369], ["N", 0.6667, 0.3333, 0.4369], ["N", 0.8333, 0.6667, 0.4369], ["N", 0.8333, 0.1667, 0.4369], ["Ga", 0.0, 0.5, 0.3933], ["Ga", 0.1667, 0.8333, 0.3933], ["Ga", 0.0, 0.0, 0.3933], ["Ga", 0.1667, 0.3333, 0.3933], ["Ga", 0.3333, 0.6667, 0.3933], ["Ga", 0.3333, 0.1667, 0.3933], ["Ga", 0.5, 0.5, 0.3933], ["Ga", 0.6667, 0.8333, 0.3933], ["Ga", 0.5, 0.0, 0.3933], ["Ga", 0.6667, 0.3333, 0.3933], ["Ga", 0.8333, 0.6667, 0.3933], ["Ga", 0.8333, 0.1667, 0.3933], ["N", 0.1667, 0.6667, 0.3791], ["N", 0.3333, 1.0, 0.3791], ["N", 0.1667, 0.1667, 0.3791], ["N", 0.3333, 0.5, 0.3791], ["N", 0.5, 0.8333, 0.3791], ["N", 0.5, 0.3333, 0.3791], ["N", 0.6667, 0.6667, 0.3791], ["N", 0.8333, 1.0, 0.3791], ["N", 0.6667, 0.1667, 0.3791], ["N", 0.8333, 0.5, 0.3791], ["N", 0.0, 0.8333, 0.3791], ["N", 1.0, 0.3333, 0.3791], ["H", 0.3333, 1.0, 0.3564], ["H", 0.1667, 0.1667, 0.3564], ["H", 0.3333, 0.5, 0.3564], ["H", 0.5, 0.8333, 0.3564], ["H", 0.6667, 0.6667, 0.3564], ["H", 0.6667, 0.1667, 0.3564], ["H", 0.8333, 0.5, 0.3564], ["H", 0.0, 0.8333, 0.3564], ["H", 1.0, 0.3333, 0.3564], ["Ga", 0.0029, 0.5037, 0.0011], ["Ga", 0.1657, 0.8329, 0.9983], ["Ga", 0.0064, 0.9966, 0.0044], ["Ga", 0.1682, 0.3344, 0.0042], ["Ga", 0.3322, 0.6704, 0.9978], ["Ga", 0.3375, 0.1723, 0.0027], ["Ga", 0.4989, 0.5069, 0.001], ["Ga", 0.6761, 0.8426, 0.997], ["Ga", 0.4971, 0.0043, 0.993], ["Ga", 0.6691, 0.3353, 0.0012], ["Ga", 0.8303, 0.6616, 0.0012], ["Ga", 0.8326, 0.1701, 0.0024], ["N", 0.1691, 0.6702, 0.0139], ["N", 0.3325, 0.9992, 0.0129], ["N", 0.1695, 0.1675, 0.0162], ["N", 0.3341, 0.5062, 0.0145], ["N", 0.5045, 0.84, 0.01], ["N", 0.5041, 0.3426, 0.0153], ["N", 0.6672, 0.6723, 0.0143], ["N", 0.8385, 0.0039, 0.0143], ["N", 0.6608, 0.1636, 0.0138], ["N", 0.836, 0.4992, 0.0147], ["N", 0.9983, 0.8248, 0.0153], ["N", 0.001, 0.3375, 0.0162], ["Ga", 0.1675, 0.6674, 0.0575], ["Ga", 0.334, 0.999, 0.0569], ["Ga", 0.1675, 0.1668, 0.0593], ["Ga", 0.3343, 0.5021, 0.0582], ["Ga", 0.5012, 0.8355, 0.0557], ["Ga", 0.5009, 0.3351, 0.0584], ["Ga", 0.6668, 0.668, 0.0577], ["Ga", 0.833, 1.0, 0.0581], ["Ga", 0.6643, 0.165, 0.0574], ["Ga", 0.8338, 0.4996, 0.0583], ["Ga", 0.0003, 0.8311, 0.0585], ["Ga", 0.9996, 0.334, 0.0589], ["N", 0.0, 0.5, 0.0721], ["N", 0.1667, 0.8333, 0.0721], ["N", 0.0, 0.0, 0.0721], ["N", 0.1667, 0.3333, 0.0721], ["N", 0.3333, 0.6667, 0.0721], ["N", 0.3333, 0.1667, 0.0721], ["N", 0.5, 0.5, 0.0721], ["N", 0.6667, 0.8333, 0.0721], ["N", 0.5, 0.0, 0.0721], ["N", 0.6667, 0.3333, 0.0721], ["N", 0.8333, 0.6667, 0.0721], ["N", 0.8333, 0.1667, 0.0721], ["Ga", 0.0, 0.5, 0.1156], ["Ga", 0.1667, 0.8333, 0.1156], ["Ga", 0.0, 0.0, 0.1156], ["Ga", 0.1667, 0.3333, 0.1156], ["Ga", 0.3333, 0.6667, 0.1156], ["Ga", 0.3333, 0.1667, 0.1156], ["Ga", 0.5, 0.5, 0.1156], ["Ga", 0.6667, 0.8333, 0.1156], ["Ga", 0.5, 0.0, 0.1156], ["Ga", 0.6667, 0.3333, 0.1156], ["Ga", 0.8333, 0.6667, 0.1156], ["Ga", 0.8333, 0.1667, 0.1156], ["N", 0.1667, 0.6667, 0.1299], ["N", 0.3333, 1.0, 0.1299], ["N", 0.1667, 0.1667, 0.1299], ["N", 0.3333, 0.5, 0.1299], ["N", 0.5, 0.8333, 0.1299], ["N", 0.5, 0.3333, 0.1299], ["N", 0.6667, 0.6667, 0.1299], ["N", 0.8333, 1.0, 0.1299], ["N", 0.6667, 0.1667, 0.1299], ["N", 0.8333, 0.5, 0.1299], ["N", 0.0, 0.8333, 0.1299], ["N", 1.0, 0.3333, 0.1299], ["Ga", 0.1667, 0.6667, 0.1734], ["Ga", 0.3333, 1.0, 0.1734], ["Ga", 0.1667, 0.1667, 0.1734], ["Ga", 0.3333, 0.5, 0.1734], ["Ga", 0.5, 0.8333, 0.1734], ["Ga", 0.5, 0.3333, 0.1734], ["Ga", 0.6667, 0.6667, 0.1734], ["Ga", 0.8333, 1.0, 0.1734], ["Ga", 0.6667, 0.1667, 0.1734], ["Ga", 0.8333, 0.5, 0.1734], ["Ga", 0.0, 0.8333, 0.1734], ["Ga", 1.0, 0.3333, 0.1734], ["N", 0.0, 0.5, 0.1877], ["N", 0.1667, 0.8333, 0.1877], ["N", 0.0, 0.0, 0.1877], ["N", 0.1667, 0.3333, 0.1877], ["N", 0.3333, 0.6667, 0.1877], ["N", 0.3333, 0.1667, 0.1877], ["N", 0.5, 0.5, 0.1877], ["N", 0.6667, 0.8333, 0.1877], ["N", 0.5, 0.0, 0.1877], ["N", 0.6667, 0.3333, 0.1877], ["N", 0.8333, 0.6667, 0.1877], ["N", 0.8333, 0.1667, 0.1877], ["Ga", 0.0, 0.5, 0.2313], ["Ga", 0.1667, 0.8333, 0.2313], ["Ga", 0.0, 0.0, 0.2313], ["Ga", 0.1667, 0.3333, 0.2313], ["Ga", 0.3333, 0.6667, 0.2313], ["Ga", 0.3333, 0.1667, 0.2313], ["Ga", 0.5, 0.5, 0.2313], ["Ga", 0.6667, 0.8333, 0.2313], ["Ga", 0.5, 0.0, 0.2313], ["Ga", 0.6667, 0.3333, 0.2313], ["Ga", 0.8333, 0.6667, 0.2313], ["Ga", 0.8333, 0.1667, 0.2313], ["N", 0.1667, 0.6667, 0.2455], ["N", 0.3333, 1.0, 0.2455], ["N", 0.1667, 0.1667, 0.2455], ["N", 0.3333, 0.5, 0.2455], ["N", 0.5, 0.8333, 0.2455], ["N", 0.5, 0.3333, 0.2455], ["N", 0.6667, 0.6667, 0.2455], ["N", 0.8333, 1.0, 0.2455], ["N", 0.6667, 0.1667, 0.2455], ["N", 0.8333, 0.5, 0.2455], ["N", 0.0, 0.8333, 0.2455], ["N", 1.0, 0.3333, 0.2455], ["H", 0.3333, 1.0, 0.2682], ["H", 0.1667, 0.1667, 0.2682], ["H", 0.3333, 0.5, 0.2682], ["H", 0.5, 0.8333, 0.2682], ["H", 0.6667, 0.6667, 0.2682], ["H", 0.6667, 0.1667, 0.2682], ["H", 0.8333, 0.5, 0.2682], ["H", 0.0, 0.8333, 0.2682], ["H", 1.0, 0.3333, 0.2682], ["O", 0.5044, 0.4764, 0.7343], ["Lu", 0.0626, 0.8116, 0.8343], ["O", 0.5212, 0.4919, 0.8124], ["Be", 0.1039, 0.5149, 0.7904], ["O", 0.0056, 0.8289, 0.7446], ["Be", 0.5172, 0.162, 0.6725], ["O", 0.1863, 0.2092, 0.7125], ["O", 0.1747, 0.3489, 0.6625], ["O", 0.3181, 0.6772, 0.9558], ["Be", 0.6863, 0.8364, 0.9208], ["Be", 0.1876, 0.2185, 0.7484], ["O", 0.5822, 0.3441, 0.775], ["N", 0.6137, 0.4742, 0.9142], ["Be", 0.5219, 0.6341, 0.666], ["O", 0.6649, 0.7677, 0.6657], ["Be", 0.7938, 0.7623, 0.794], ["O", 0.3362, 0.6246, 0.8681], ["N", 0.3639, 0.1588, 0.6684], ["O", 0.4213, 0.9486, 0.8375], ["Be", 0.9841, 0.0465, 0.9004], ["O", 0.3789, 0.3612, 0.8621], ["O", 0.7039, 0.2892, 0.8774], ["O", 0.5787, 0.0948, 0.7304], ["Be", 0.8397, 0.771, 0.75], ["O", 0.724, 0.0871, 0.9111], ["O", 0.1023, 0.4328, 0.8595], ["O", 0.2648, 0.2934, 0.8111], ["O", 0.3608, 0.2012, 0.9621], ["Be", 0.955, 0.0485, 0.7738], ["Be", 0.499, 0.1974, 0.9547], ["Be", 0.6775, 0.6753, 0.9559], ["Be", 0.1464, 0.8411, 0.7253], ["O", 0.3309, 0.3846, 0.9161], ["Be", 0.4877, 0.2118, 0.7963], ["N", 0.9708, 0.1694, 0.7997], ["Be", 0.9122, 0.2741, 0.7884], ["Be", 0.2894, 0.1474, 0.7078], ["N", 0.8709, 0.6777, 0.8825], ["O", 0.9448, 0.3226, 0.9101], ["O", 0.527, 0.7257, 0.9134], ["Be", 0.0812, 0.8904, 0.9416], ["N", 0.7434, 0.6214, 0.7693], ["Be", 0.9252, 0.2281, 0.7331], ["N", 0.5491, 0.037, 0.669], ["O", 0.7666, 0.4033, 0.7175], ["Be", 0.6948, 0.8191, 0.8686], ["Be", 0.7985, 0.2373, 0.8901], ["Lu", 0.8538, 0.4824, 0.7656], ["N", 0.6214, 0.6531, 0.8645], ["N", 0.4661, 0.4721, 0.6655], ["O", 0.1837, 0.9819, 0.7066], ["Be", 0.1791, 0.5945, 0.8792], ["Be", 0.5742, 0.0204, 0.9234], ["O", 0.0029, 0.3007, 0.7047], ["Be", 0.1753, 0.682, 0.9419], ["Be", 0.0143, 0.4822, 0.8391], ["O", 0.1427, 0.3226, 0.9638], ["Be", 0.6506, 0.6107, 0.7389], ["Be", 0.017, 0.2869, 0.8787], ["Be", 0.6181, 0.9004, 0.8245], ["Lu", 0.9848, 0.9793, 0.7146], ["O", 0.2527, 0.3752, 0.7585], ["N", 0.8126, 0.9061, 0.8928], ["Be", 0.614, 0.4952, 0.7874], ["O", 0.9208, 0.0946, 0.7414], ["O", 0.5393, 0.743, 0.8141], ["O", 0.385, 0.6529, 0.6642], ["Lu", 0.513, 0.2959, 0.8821], ["Be", 0.2728, 0.4157, 0.7928], ["O", 0.8224, 0.887, 0.7726], ["Be", 0.2678, 0.3275, 0.8848], ["Be", 0.7628, 0.0262, 0.8808], ["O", 0.4285, 0.0632, 0.7818], ["Be", 0.3158, 0.4696, 0.6752], ["Be", 0.2081, 0.0169, 0.8875], ["O", 0.7197, 0.9974, 0.7016], ["O", 0.0859, 0.7012, 0.7068], ["O", 0.1432, 0.845, 0.6605], ["Be", 0.7001, 0.5953, 0.8911], ["Be", 0.2494, 0.5201, 0.842], ["Be", 0.3943, 0.6851, 0.6994], ["Be", 0.6929, 0.4714, 0.9438], ["O", 0.8378, 0.1982, 0.6598], ["N", 0.8427, 0.6358, 0.6707], ["O", 0.4092, 0.1957, 0.7315], ["Be", 0.3709, 0.0598, 0.8405], ["N", 0.1199, 0.0829, 0.7699], ["Be", 0.8951, 0.9616, 0.9498], ["Be", 0.4344, 0.6587, 0.9417], ["Be", 0.3912, 0.0119, 0.9205], ["N", 0.4893, 0.2251, 0.8317], ["N", 0.8604, 0.1737, 0.8612], ["Be", 0.2944, 0.8976, 0.7777], ["Be", 0.4804, 0.9196, 0.8666], ["O", 0.0313, 0.971, 0.964], ["Be", 0.7134, 0.2507, 0.732], ["Be", 0.3926, 0.8234, 0.746], ["Be", 0.6556, 0.8363, 0.707], ["O", 0.4575, 0.9521, 0.8986], ["Be", 0.9589, 0.3252, 0.6738], ["O", 0.629, 0.3348, 0.6664], ["O", 0.0623, 0.6296, 0.8529], ["Be", 0.7911, 0.6971, 0.853], ["Lu", 0.0999, 0.5234, 0.7141], ["Be", 0.9169, 0.8322, 0.8951], ["N", 0.7457, 0.7567, 0.7181], ["N", 0.4873, 0.8115, 0.72], ["Be", 0.9145, 0.1474, 0.8317], ["Be", 0.1053, 0.2205, 0.684], ["O", 0.0047, 0.4787, 0.6662], ["Be", 0.7592, 0.7107, 0.6847], ["O", 0.3476, 0.1134, 0.9055], ["Be", 0.0951, 0.9292, 0.7714], ["N", 0.0694, 0.9499, 0.9083], ["Lu", 0.7075, 0.0156, 0.7604], ["N", 0.4915, 0.046, 0.9509], ["O", 0.1549, 0.8594, 0.7923], ["O", 0.8609, 0.221, 0.9633], ["N", 0.8285, 0.2587, 0.7558], ["Be", 0.0123, 0.4744, 0.9238], ["N", 0.732, 0.8425, 0.9555], ["Be", 0.9982, 0.64, 0.8857], ["Be", 0.5533, 0.9735, 0.7046], ["O", 0.9523, 0.0964, 0.9314], ["Be", 0.4787, 0.6519, 0.8817], ["N", 0.6555, 0.0395, 0.8056], ["O", 0.5062, 0.5692, 0.9582], ["Be", 0.128, 0.1776, 0.7989], ["Be", 0.5612, 0.6264, 0.83], ["O", 0.303, 0.5275, 0.7095], ["Be", 0.4877, 0.9805, 0.8039], ["Be", 0.3551, 0.4601, 0.7339], ["N", 0.9264, 0.4115, 0.8084], ["O", 0.0172, 0.0611, 0.6688], ["Lu", 0.7149, 0.2347, 0.8329], ["O", 0.0727, 0.5509, 0.7592], ["O", 0.0285, 0.492, 0.9592], ["O", 0.2216, 0.0001, 0.8541], ["N", 0.106, 0.6208, 0.9082], ["Be", 0.8629, 0.1703, 0.9314], ["Be", 0.4319, 0.0731, 0.7448], ["O", 0.1075, 0.21, 0.8873], ["Lu", 0.1872, 0.19, 0.9372], ["O", 0.3946, 0.8214, 0.7816], ["Be", 0.2336, 0.9881, 0.675], ["Be", 0.0153, 0.342, 0.9615], ["Be", 0.7128, 0.0799, 0.675], ["Be", 0.7613, 0.4643, 0.6858], ["Be", 0.5001, 0.3385, 0.7455], ["Be", 0.4778, 0.4663, 0.9285], ["O", 0.7755, 0.6151, 0.9612], ["O", 0.6219, 0.9087, 0.8604], ["O", 0.3008, 0.8958, 0.7413], ["O", 0.1472, 0.8063, 0.956], ["Be", 0.4066, 0.3405, 0.829], ["N", 0.2513, 0.5446, 0.806], ["Be", 0.4783, 0.3354, 0.67], ["N", 0.8616, 0.7834, 0.8249], ["Be", 0.3914, 0.6975, 0.8008], ["Be", 0.0176, 0.7144, 0.6784], ["O", 0.6434, 0.3329, 0.9603]]}, "structure_after_r2scan": {"lattice_angstrom": [[9.567, 5.524, 0.0], [-9.567, 5.524, 0.0], [0.0, 0.0, 44.923]], "sites_fractional": [["Ga", 0.0031, 0.4975, 0.625], ["Ga", 0.1637, 0.8323, 0.6212], ["Ga", 0.0025, 0.0047, 0.6272], ["Ga", 0.1684, 0.3332, 0.6216], ["Ga", 0.3387, 0.6675, 0.6233], ["Ga", 0.334, 0.1601, 0.6251], ["Ga", 0.4946, 0.4901, 0.6225], ["Ga", 0.6712, 0.8259, 0.624], ["Ga", 0.506, 0.9985, 0.628], ["Ga", 0.6669, 0.3323, 0.6234], ["Ga", 0.8321, 0.6583, 0.6282], ["Ga", 0.8348, 0.1699, 0.6208], ["N", 0.1696, 0.6653, 0.6107], ["N", 0.3378, 0.9963, 0.6104], ["N", 0.1698, 0.1646, 0.6104], ["N", 0.3334, 0.5003, 0.6084], ["N", 0.5065, 0.8342, 0.6111], ["N", 0.4985, 0.3269, 0.6092], ["N", 0.667, 0.6576, 0.6099], ["N", 0.8336, 0.998, 0.6112], ["N", 0.6649, 0.1663, 0.6094], ["N", 0.8357, 0.4968, 0.6108], ["N", 0.9922, 0.8324, 0.6108], ["N", 0.0034, 0.3341, 0.6084], ["Ga", 0.167, 0.6659, 0.5668], ["Ga", 0.3353, 0.0004, 0.5671], ["Ga", 0.167, 0.1655, 0.5669], ["Ga", 0.3335, 0.5003, 0.5658], ["Ga", 0.5013, 0.8347, 0.5672], ["Ga", 0.4996, 0.3323, 0.5663], ["Ga", 0.6675, 0.6652, 0.5669], ["Ga", 0.8338, 0.999, 0.567], ["Ga", 0.6651, 0.1664, 0.5665], ["Ga", 0.8336, 0.5002, 0.5672], ["Ga", 0.9971, 0.8331, 0.5674], ["Ga", 0.0007, 0.3343, 0.5658], ["N", 0.0, 0.5, 0.5525], ["N", 0.1667, 0.8333, 0.5525], ["N", 0.0, 0.0, 0.5525], ["N", 0.1667, 0.3333, 0.5525], ["N", 0.3333, 0.6667, 0.5525], ["N", 0.3333, 0.1667, 0.5525], ["N", 0.5, 0.5, 0.5525], ["N", 0.6667, 0.8333, 0.5525], ["N", 0.5, 0.0, 0.5525], ["N", 0.6667, 0.3333, 0.5525], ["N", 0.8333, 0.6667, 0.5525], ["N", 0.8333, 0.1667, 0.5525], ["Ga", 0.0, 0.5, 0.5089], ["Ga", 0.1667, 0.8333, 0.5089], ["Ga", 0.0, 0.0, 0.5089], ["Ga", 0.1667, 0.3333, 0.5089], ["Ga", 0.3333, 0.6667, 0.5089], ["Ga", 0.3333, 0.1667, 0.5089], ["Ga", 0.5, 0.5, 0.5089], ["Ga", 0.6667, 0.8333, 0.5089], ["Ga", 0.5, 0.0, 0.5089], ["Ga", 0.6667, 0.3333, 0.5089], ["Ga", 0.8333, 0.6667, 0.5089], ["Ga", 0.8333, 0.1667, 0.5089], ["N", 0.1667, 0.6667, 0.4947], ["N", 0.3333, 1.0, 0.4947], ["N", 0.1667, 0.1667, 0.4947], ["N", 0.3333, 0.5, 0.4947], ["N", 0.5, 0.8333, 0.4947], ["N", 0.5, 0.3333, 0.4947], ["N", 0.6667, 0.6667, 0.4947], ["N", 0.8333, 1.0, 0.4947], ["N", 0.6667, 0.1667, 0.4947], ["N", 0.8333, 0.5, 0.4947], ["N", 0.0, 0.8333, 0.4947], ["N", 1.0, 0.3333, 0.4947], ["Ga", 0.1667, 0.6667, 0.4511], ["Ga", 0.3333, 1.0, 0.4511], ["Ga", 0.1667, 0.1667, 0.4511], ["Ga", 0.3333, 0.5, 0.4511], ["Ga", 0.5, 0.8333, 0.4511], ["Ga", 0.5, 0.3333, 0.4511], ["Ga", 0.6667, 0.6667, 0.4511], ["Ga", 0.8333, 1.0, 0.4511], ["Ga", 0.6667, 0.1667, 0.4511], ["Ga", 0.8333, 0.5, 0.4511], ["Ga", 0.0, 0.8333, 0.4511], ["Ga", 1.0, 0.3333, 0.4511], ["N", 0.0, 0.5, 0.4369], ["N", 0.1667, 0.8333, 0.4369], ["N", 0.0, 0.0, 0.4369], ["N", 0.1667, 0.3333, 0.4369], ["N", 0.3333, 0.6667, 0.4369], ["N", 0.3333, 0.1667, 0.4369], ["N", 0.5, 0.5, 0.4369], ["N", 0.6667, 0.8333, 0.4369], ["N", 0.5, 0.0, 0.4369], ["N", 0.6667, 0.3333, 0.4369], ["N", 0.8333, 0.6667, 0.4369], ["N", 0.8333, 0.1667, 0.4369], ["Ga", 0.0, 0.5, 0.3933], ["Ga", 0.1667, 0.8333, 0.3933], ["Ga", 0.0, 0.0, 0.3933], ["Ga", 0.1667, 0.3333, 0.3933], ["Ga", 0.3333, 0.6667, 0.3933], ["Ga", 0.3333, 0.1667, 0.3933], ["Ga", 0.5, 0.5, 0.3933], ["Ga", 0.6667, 0.8333, 0.3933], ["Ga", 0.5, 0.0, 0.3933], ["Ga", 0.6667, 0.3333, 0.3933], ["Ga", 0.8333, 0.6667, 0.3933], ["Ga", 0.8333, 0.1667, 0.3933], ["N", 0.1667, 0.6667, 0.3791], ["N", 0.3333, 1.0, 0.3791], ["N", 0.1667, 0.1667, 0.3791], ["N", 0.3333, 0.5, 0.3791], ["N", 0.5, 0.8333, 0.3791], ["N", 0.5, 0.3333, 0.3791], ["N", 0.6667, 0.6667, 0.3791], ["N", 0.8333, 1.0, 0.3791], ["N", 0.6667, 0.1667, 0.3791], ["N", 0.8333, 0.5, 0.3791], ["N", 0.0, 0.8333, 0.3791], ["N", 1.0, 0.3333, 0.3791], ["H", 0.3333, 1.0, 0.3564], ["H", 0.1667, 0.1667, 0.3564], ["H", 0.3333, 0.5, 0.3564], ["H", 0.5, 0.8333, 0.3564], ["H", 0.6667, 0.6667, 0.3564], ["H", 0.6667, 0.1667, 0.3564], ["H", 0.8333, 0.5, 0.3564], ["H", 0.0, 0.8333, 0.3564], ["H", 1.0, 0.3333, 0.3564], ["Ga", 0.0006, 0.5027, 0.001], ["Ga", 0.1635, 0.8334, 0.9983], ["Ga", 0.0042, 0.9968, 0.0044], ["Ga", 0.1642, 0.334, 0.004], ["Ga", 0.3295, 0.6707, 0.9979], ["Ga", 0.3347, 0.1732, 0.0026], ["Ga", 0.4963, 0.507, 0.0008], ["Ga", 0.6736, 0.8416, 0.9968], ["Ga", 0.4947, 0.0058, 0.9929], ["Ga", 0.6669, 0.3355, 0.001], ["Ga", 0.8275, 0.6612, 0.001], ["Ga", 0.8296, 0.1694, 0.0028], ["N", 0.1668, 0.6704, 0.0139], ["N", 0.3301, 0.0001, 0.013], ["N", 0.1672, 0.1679, 0.0164], ["N", 0.3311, 0.5059, 0.0144], ["N", 0.502, 0.8401, 0.0102], ["N", 0.5022, 0.3432, 0.0154], ["N", 0.665, 0.6719, 0.0146], ["N", 0.8365, 0.0035, 0.0144], ["N", 0.6582, 0.164, 0.0141], ["N", 0.8339, 0.4992, 0.0147], ["N", 0.9962, 0.8246, 0.0154], ["N", 0.998, 0.337, 0.0167], ["Ga", 0.1672, 0.6675, 0.0574], ["Ga", 0.3337, 0.999, 0.0567], ["Ga", 0.1673, 0.167, 0.0591], ["Ga", 0.3339, 0.5019, 0.0579], ["Ga", 0.501, 0.8356, 0.0555], ["Ga", 0.5008, 0.3354, 0.0582], ["Ga", 0.6665, 0.6679, 0.0576], ["Ga", 0.8326, 0.9997, 0.0579], ["Ga", 0.6638, 0.1652, 0.0573], ["Ga", 0.8336, 0.4997, 0.058], ["Ga", 1.0, 0.8309, 0.0583], ["Ga", 0.9994, 0.334, 0.0589], ["N", 0.0, 0.5, 0.0721], ["N", 0.1667, 0.8333, 0.0721], ["N", 0.0, 0.0, 0.0721], ["N", 0.1667, 0.3333, 0.0721], ["N", 0.3333, 0.6667, 0.0721], ["N", 0.3333, 0.1667, 0.0721], ["N", 0.5, 0.5, 0.0721], ["N", 0.6667, 0.8333, 0.0721], ["N", 0.5, 0.0, 0.0721], ["N", 0.6667, 0.3333, 0.0721], ["N", 0.8333, 0.6667, 0.0721], ["N", 0.8333, 0.1667, 0.0721], ["Ga", 0.0, 0.5, 0.1156], ["Ga", 0.1667, 0.8333, 0.1156], ["Ga", 0.0, 0.0, 0.1156], ["Ga", 0.1667, 0.3333, 0.1156], ["Ga", 0.3333, 0.6667, 0.1156], ["Ga", 0.3333, 0.1667, 0.1156], ["Ga", 0.5, 0.5, 0.1156], ["Ga", 0.6667, 0.8333, 0.1156], ["Ga", 0.5, 0.0, 0.1156], ["Ga", 0.6667, 0.3333, 0.1156], ["Ga", 0.8333, 0.6667, 0.1156], ["Ga", 0.8333, 0.1667, 0.1156], ["N", 0.1667, 0.6667, 0.1299], ["N", 0.3333, 1.0, 0.1299], ["N", 0.1667, 0.1667, 0.1299], ["N", 0.3333, 0.5, 0.1299], ["N", 0.5, 0.8333, 0.1299], ["N", 0.5, 0.3333, 0.1299], ["N", 0.6667, 0.6667, 0.1299], ["N", 0.8333, 1.0, 0.1299], ["N", 0.6667, 0.1667, 0.1299], ["N", 0.8333, 0.5, 0.1299], ["N", 0.0, 0.8333, 0.1299], ["N", 1.0, 0.3333, 0.1299], ["Ga", 0.1667, 0.6667, 0.1734], ["Ga", 0.3333, 1.0, 0.1734], ["Ga", 0.1667, 0.1667, 0.1734], ["Ga", 0.3333, 0.5, 0.1734], ["Ga", 0.5, 0.8333, 0.1734], ["Ga", 0.5, 0.3333, 0.1734], ["Ga", 0.6667, 0.6667, 0.1734], ["Ga", 0.8333, 1.0, 0.1734], ["Ga", 0.6667, 0.1667, 0.1734], ["Ga", 0.8333, 0.5, 0.1734], ["Ga", 0.0, 0.8333, 0.1734], ["Ga", 1.0, 0.3333, 0.1734], ["N", 0.0, 0.5, 0.1877], ["N", 0.1667, 0.8333, 0.1877], ["N", 0.0, 0.0, 0.1877], ["N", 0.1667, 0.3333, 0.1877], ["N", 0.3333, 0.6667, 0.1877], ["N", 0.3333, 0.1667, 0.1877], ["N", 0.5, 0.5, 0.1877], ["N", 0.6667, 0.8333, 0.1877], ["N", 0.5, 0.0, 0.1877], ["N", 0.6667, 0.3333, 0.1877], ["N", 0.8333, 0.6667, 0.1877], ["N", 0.8333, 0.1667, 0.1877], ["Ga", 0.0, 0.5, 0.2313], ["Ga", 0.1667, 0.8333, 0.2313], ["Ga", 0.0, 0.0, 0.2313], ["Ga", 0.1667, 0.3333, 0.2313], ["Ga", 0.3333, 0.6667, 0.2313], ["Ga", 0.3333, 0.1667, 0.2313], ["Ga", 0.5, 0.5, 0.2313], ["Ga", 0.6667, 0.8333, 0.2313], ["Ga", 0.5, 0.0, 0.2313], ["Ga", 0.6667, 0.3333, 0.2313], ["Ga", 0.8333, 0.6667, 0.2313], ["Ga", 0.8333, 0.1667, 0.2313], ["N", 0.1667, 0.6667, 0.2455], ["N", 0.3333, 1.0, 0.2455], ["N", 0.1667, 0.1667, 0.2455], ["N", 0.3333, 0.5, 0.2455], ["N", 0.5, 0.8333, 0.2455], ["N", 0.5, 0.3333, 0.2455], ["N", 0.6667, 0.6667, 0.2455], ["N", 0.8333, 1.0, 0.2455], ["N", 0.6667, 0.1667, 0.2455], ["N", 0.8333, 0.5, 0.2455], ["N", 0.0, 0.8333, 0.2455], ["N", 1.0, 0.3333, 0.2455], ["H", 0.3333, 1.0, 0.2682], ["H", 0.1667, 0.1667, 0.2682], ["H", 0.3333, 0.5, 0.2682], ["H", 0.5, 0.8333, 0.2682], ["H", 0.6667, 0.6667, 0.2682], ["H", 0.6667, 0.1667, 0.2682], ["H", 0.8333, 0.5, 0.2682], ["H", 0.0, 0.8333, 0.2682], ["H", 1.0, 0.3333, 0.2682], ["O", 0.4994, 0.4772, 0.7351], ["Lu", 0.0583, 0.8143, 0.8347], ["O", 0.5146, 0.4944, 0.8128], ["Be", 0.0962, 0.518, 0.7919], ["O", 0.9993, 0.8332, 0.7451], ["Be", 0.5138, 0.1609, 0.6732], ["O", 0.1821, 0.2114, 0.7119], ["O", 0.1735, 0.3456, 0.6629], ["O", 0.3141, 0.6794, 0.9561], ["Be", 0.6816, 0.8382, 0.9208], ["Be", 0.1768, 0.2236, 0.7481], ["O", 0.5742, 0.3458, 0.7756], ["N", 0.6071, 0.4772, 0.9148], ["Be", 0.521, 0.635, 0.6657], ["O", 0.6637, 0.7674, 0.6648], ["Be", 0.7901, 0.7682, 0.794], ["O", 0.3307, 0.6286, 0.8688], ["N", 0.3598, 0.1574, 0.6686], ["O", 0.409, 0.9472, 0.838], ["Be", 0.9762, 0.047, 0.9005], ["O", 0.3715, 0.3656, 0.8625], ["O", 0.6953, 0.2885, 0.8781], ["O", 0.5722, 0.0948, 0.7309], ["Be", 0.8337, 0.7726, 0.7502], ["O", 0.7151, 0.0853, 0.9115], ["O", 0.0971, 0.4353, 0.8607], ["O", 0.2573, 0.2965, 0.8113], ["O", 0.3564, 0.2065, 0.9625], ["Be", 0.9501, 0.0557, 0.7738], ["Be", 0.4928, 0.2005, 0.9547], ["Be", 0.6733, 0.6739, 0.9549], ["Be", 0.1378, 0.8433, 0.7261], ["O", 0.3238, 0.3933, 0.9166], ["Be", 0.4796, 0.214, 0.7967], ["N", 0.964, 0.1719, 0.8002], ["Be", 0.9071, 0.2789, 0.7895], ["Be", 0.2833, 0.1458, 0.7091], ["N", 0.8645, 0.6785, 0.8829], ["O", 0.9374, 0.3231, 0.9113], ["O", 0.5221, 0.725, 0.914], ["Be", 0.0763, 0.8915, 0.9417], ["N", 0.7367, 0.6254, 0.7698], ["Be", 0.915, 0.2392, 0.7354], ["N", 0.549, 0.0382, 0.6694], ["O", 0.7478, 0.4039, 0.7192], ["Be", 0.6876, 0.8198, 0.869], ["Be", 0.7922, 0.2382, 0.8904], ["Lu", 0.848, 0.4864, 0.7667], ["N", 0.6155, 0.6545, 0.8648], ["N", 0.4651, 0.4722, 0.6656], ["O", 0.1762, 0.9826, 0.7069], ["Be", 0.1737, 0.5961, 0.8799], ["Be", 0.5656, 0.0214, 0.9233], ["O", 0.9836, 0.3226, 0.7082], ["Be", 0.1793, 0.6934, 0.9411], ["Be", 0.0108, 0.4864, 0.8403], ["O", 0.1325, 0.3177, 0.9642], ["Be", 0.6454, 0.6117, 0.7392], ["Be", 0.0108, 0.2881, 0.8791], ["Be", 0.6082, 0.8999, 0.8256], ["Lu", 0.9754, 0.9837, 0.7159], ["O", 0.2449, 0.38, 0.7584], ["N", 0.8068, 0.9084, 0.8927], ["Be", 0.6059, 0.4973, 0.7876], ["O", 0.9187, 0.1079, 0.7419], ["O", 0.5317, 0.7444, 0.8146], ["O", 0.3843, 0.6533, 0.664], ["Lu", 0.5048, 0.2971, 0.8819], ["Be", 0.2639, 0.4184, 0.7931], ["O", 0.8182, 0.8927, 0.7722], ["Be", 0.261, 0.3337, 0.8851], ["Be", 0.7548, 0.0265, 0.8809], ["O", 0.4225, 0.0655, 0.7823], ["Be", 0.3144, 0.4688, 0.6757], ["Be", 0.2007, 0.0199, 0.8878], ["O", 0.7162, 0.9963, 0.7024], ["O", 0.0765, 0.7029, 0.7081], ["O", 0.1423, 0.842, 0.661], ["Be", 0.6936, 0.5961, 0.8911], ["Be", 0.2437, 0.523, 0.8428], ["Be", 0.3939, 0.687, 0.699], ["Be", 0.6895, 0.4722, 0.9436], ["O", 0.8413, 0.1992, 0.661], ["N", 0.8382, 0.6354, 0.6711], ["O", 0.4049, 0.1971, 0.7317], ["Be", 0.3617, 0.061, 0.8407], ["N", 0.114, 0.0877, 0.7695], ["Be", 0.8911, 0.9628, 0.9501], ["Be", 0.4291, 0.6584, 0.9419], ["Be", 0.3833, 0.0143, 0.9208], ["N", 0.4806, 0.2265, 0.8321], ["N", 0.8539, 0.1754, 0.8621], ["Be", 0.2881, 0.9006, 0.778], ["Be", 0.4696, 0.9183, 0.8669], ["O", 0.0271, 0.972, 0.9643], ["Be", 0.7028, 0.2539, 0.7338], ["Be", 0.3874, 0.8271, 0.7465], ["Be", 0.649, 0.8377, 0.7095], ["O", 0.4473, 0.9523, 0.899], ["Be", 0.9536, 0.3331, 0.6759], ["O", 0.6255, 0.3337, 0.6666], ["O", 0.0589, 0.6337, 0.8539], ["Be", 0.7855, 0.6997, 0.8531], ["Lu", 0.1073, 0.5356, 0.7162], ["Be", 0.9104, 0.8333, 0.8951], ["N", 0.7394, 0.7575, 0.7183], ["N", 0.4813, 0.8122, 0.7205], ["Be", 0.906, 0.1501, 0.8321], ["Be", 0.122, 0.2079, 0.6801], ["O", 0.0085, 0.4857, 0.6658], ["Be", 0.7547, 0.7121, 0.6849], ["O", 0.3401, 0.117, 0.9063], ["Be", 0.0883, 0.9339, 0.7718], ["N", 0.0628, 0.9508, 0.9087], ["Lu", 0.7026, 0.0216, 0.7628], ["N", 0.4845, 0.0481, 0.9512], ["O", 0.1495, 0.865, 0.7926], ["O", 0.8507, 0.2143, 0.9638], ["N", 0.814, 0.2614, 0.7585], ["Be", 0.0064, 0.4768, 0.9247], ["N", 0.7283, 0.8421, 0.9556], ["Be", 0.9933, 0.643, 0.8863], ["Be", 0.5507, 0.9753, 0.7053], ["O", 0.9455, 0.096, 0.9316], ["Be", 0.4728, 0.6531, 0.8819], ["N", 0.6466, 0.04, 0.8075], ["O", 0.5015, 0.57, 0.959], ["Be", 0.1223, 0.1807, 0.799], ["Be", 0.5544, 0.6281, 0.8303], ["O", 0.3057, 0.5299, 0.7093], ["Be", 0.4792, 0.9819, 0.8048], ["Be", 0.3525, 0.4633, 0.7346], ["N", 0.9227, 0.4169, 0.8097], ["O", 0.0215, 0.0555, 0.6678], ["Lu", 0.7077, 0.2398, 0.833], ["O", 0.0684, 0.5556, 0.7606], ["O", 0.0172, 0.4838, 0.96], ["O", 0.2144, 0.0052, 0.8547], ["N", 0.1018, 0.6236, 0.9092], ["Be", 0.8527, 0.1665, 0.9316], ["Be", 0.4262, 0.0741, 0.7452], ["O", 0.102, 0.2125, 0.8879], ["Lu", 0.1819, 0.1916, 0.9362], ["O", 0.3881, 0.824, 0.782], ["Be", 0.2269, 0.9863, 0.6757], ["Be", 0.0044, 0.3356, 0.9605], ["Be", 0.7138, 0.0812, 0.6761], ["Be", 0.7522, 0.4643, 0.6872], ["Be", 0.4982, 0.3404, 0.7455], ["Be", 0.4708, 0.4684, 0.9289], ["O", 0.7713, 0.6148, 0.9614], ["O", 0.6124, 0.9085, 0.8613], ["O", 0.2947, 0.8987, 0.7417], ["O", 0.1457, 0.81, 0.9563], ["Be", 0.3977, 0.3429, 0.8292], ["N", 0.2446, 0.5471, 0.8069], ["Be", 0.4757, 0.3343, 0.67], ["N", 0.8569, 0.7837, 0.8249], ["Be", 0.3839, 0.6997, 0.8012], ["Be", 0.0128, 0.7124, 0.679], ["O", 0.638, 0.3338, 0.9605]]}, "definitions": "The barrier for holes is the channel's valence edge less the insulator's, and that for electrons is the insulator's conduction edge less the channel's. By our own rule, the glass's valence edge passes over one filled level for every 20 anions, which in oxides usually puts it 0.2 to 0.7 eV under the highest, and with nitrogen can put it further. Its conduction edge passes over up to as many empty levels that are spread over fewer than ten atoms.", "run_times": ["r²SCAN and HSE06 on the channel's crystal (4 atoms): 11 s on 16 vCPUs (Intel Xeon).", "melt, quench and vibrations of the glass with PET-MAD, 6 runs (153 atoms): 3,536 to 4,282 s each on 4 vCPUs (AMD EPYC).", "r²SCAN relaxation of the glass in the DFT code, 6 runs (153 atoms): 124 to 313 s each on 16 vCPUs (AMD EPYC, Intel Xeon).", "levels of the glass in the DFT code, once with HSE06 and twice with dielectric-dependent PBE0, 6 runs (153 atoms): 223 to 587 s each on 16 vCPUs (AMD EPYC).", "melt and quench of the insulator on the channel with PET-MAD, 10 runs (329 atoms): 925 to 2,318 s each on 16 vCPUs (AMD EPYC, Intel Xeon).", "r²SCAN relaxation of the stack in the DFT code, 10 runs (419 atoms): 372 to 817 s each on 16 vCPUs (AMD EPYC)."]}